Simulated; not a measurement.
{"formula": "K2CeNp2S6", "space_group": "C2/m", "property": "orbital make-up of the electronic states", "method": {"name": "r²SCAN+rVV10, with Löwdin's projections of the states", "program": "our DFT code", "known_error": "In our tests on 61 crystals, our DFT code and VASP agreed within 0.05 eV on a centre and 1 point on a share nine times in ten, but another choice of orbitals often changes a share by 10 to 60% of itself, and typically moves a centre by 0.1 eV, or by 0.3 for an early metal's d and 0.7 for a metal's p."}, "notes": ["Our DFT code projects the states on free atoms' orbitals, made orthogonal by Löwdin's method, and our own script averages over energy, so counts and shares are approximate.", "A shell's centre is the mean energy of the middle 80% of its filled states, over all its element's atoms, and its marks are the means around their 10% and 90% points. Its count includes its share of the bonds, so a formally empty shell has one too.", "Energies are from the valence-band top, and states are counted down to −12 eV, or −17 for K 3p, Ce 5d, Np 6d and S 3p. A shell may have gaps between its marks, so its centre is a mean and needn't be a level. Weight in a distant band can pull a mark far out, and the centre too.", "In reality the 5f states of Np are much changed by spin–orbit coupling and by correlation, which are left out, so their figures are only a rough guide.", "The shares of the highest filled and the lowest empty state are means over any states that are degenerate with them. Those within 0.3 eV can differ, since a flatter band nearby can outweigh that state.", "The rest of the states lies in shells that aren't named, such as most elements' outer s, or in no orbital, as between the atoms. Most metals' empty p shells aren't projected on, so their neighbours' counts and shares take in part of that weight.", "The d shells of Ce and Np are wide enough to take in part of the neighbours' states, so their weight in the filled states can be too high.", "These states are calculated without spin–orbit coupling, which would split Ce 4f, and could mix or swap the make-up of the band edges.", "The remaining notes are on the crystal's structure and ground state.", "r²SCAN leaves the 4f electron of trivalent Ce at the Fermi level, which can make an insulator a metal. A partly filled 4f shell has several states in r²SCAN, and a calculation can end in one that is up to 0.1 eV per atom above the lowest.", "A partly filled 5f shell has several states in r²SCAN, and a calculation can end in one that is up to 0.1 eV per atom above the lowest, with another gap and another ranking of the magnetic orders.", "The ground state's moments on neptunium are the spins alone, without the orbital moments that spin–orbit coupling brings. The real moments on neptunium, and their order, may be quite different, or they may vanish.", "r²SCAN puts the filled 5f levels of neptunium too high and the empty ones too low, so the real gap may be much wider than r²SCAN's.", "With spin–orbit coupling a gap in r²SCAN+rVV10 is usually too narrow, so it needn't be nearer the real one than the gap without.", "r²SCAN+rVV10 can choose the wrong magnetic order, or give one to a crystal that really has none."], "caution": "The crystal's structure or ground state is in some doubt; see the notes after the results.", "structure": {"cell": {"a": 7.088, "b": 12.276, "c": 7.706, "beta": 107.75}, "sites": [["K", "4g", 0, 0.1671, 0], ["Ce", "2c", 0, 0, 0.5], ["Np", "4h", 0, 0.3345, 0.5], ["S", "4i", 0.2639, 0, 0.299], ["S", "8j", 0.2316, 0.1683, 0.6997]], "relaxed_in": "r²SCAN+rVV10", "starting_structure": "a calculated one from the Alexandria database"}, "values": {"filled_shells": {"K 3p": {"electrons_per_atom": 6.0, "centre_eV": -14.03, "lower_mark_eV": -14.1, "upper_mark_eV": -13.8}, "Ce 5d": {"electrons_per_atom": 2.0, "centre_eV": null, "lower_mark_eV": null, "upper_mark_eV": -2.0}, "Ce 4f": {"electrons_per_atom": 1.1, "centre_eV": -0.9, "lower_mark_eV": -2.6, "upper_mark_eV": -0.1}, "Np 6d": {"electrons_per_atom": 2.0, "centre_eV": null, "lower_mark_eV": null, "upper_mark_eV": -2.3}, "Np 5f": {"electrons_per_atom": 4.1, "centre_eV": -0.64, "lower_mark_eV": -2.3, "upper_mark_eV": -0.1}, "S 3p": {"electrons_per_atom": 4.7, "centre_eV": -2.75, "lower_mark_eV": -3.8, "upper_mark_eV": -1.9}}, "shares_within_0.3_eV_of_the_valence_band_top_percent": {"Np 5f": 65, "Ce 4f": 19, "S 3p": 10, "Np 6d": 2, "Ce 5d": 2, "the rest": 2}, "shares_within_0.3_eV_of_the_conduction_band_bottom_percent": {"Ce 4f": 79, "Np 5f": 9, "S 3p": 6, "Np 6d": 3, "the rest": 1}, "shares_of_the_highest_filled_state_percent": {"Np 5f": 72, "S 3p": 15, "Ce 4f": 5, "Ce 5d": 4, "Np 6d": 2, "the rest": 3}, "shares_of_the_lowest_empty_state_percent": {"Ce 4f": 87, "Np 6d": 7, "S 3p": 3, "Np 5f": 2, "the rest": 1}, "other_spins_edge_below_the_valence_band_top_eV": 1.72, "other_spins_edge_above_the_conduction_band_bottom_eV": 0.77, "top_and_bottom_have_opposite_spins": false}, "ground_state": {"method": "r²SCAN+rVV10", "program": "our DFT code", "energy_above_hull_meV_per_atom": 38, "magnetic_order": "ferromagnetic", "kind_of_order_is_decided_in_this_method": false}, "notes_on_the_results": {"notes": ["Part of Ce 5d lies far down, among the s bands, which pull its lower mark down to −12.4 eV, and can pull its centre too, which comes out at −4.09 eV, so neither is given as a value.", "Part of Np 6d lies far down, among the s bands, which pull its lower mark down to −12.4 eV, and can pull its centre too, which comes out at −4.47 eV, so neither is given as a value.", "The highest energy at which K 3p holds most of the states is −13.91 eV, and the next band begins 0.80 eV above that.", "The remaining notes are on the crystal's structure and ground state.", "The magnetic order is undecided, since the lowest states are too close to rank with confidence."]}, "run_times": {"this_property": ["Our DFT code, r²SCAN+rVV10 single point with density of states (11 atoms, 100 k-points, 800-point k-mesh for the density of states, spin-polarised): 3.1 min on 16 vCPUs (Intel Xeon)."]}}